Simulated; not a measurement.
{"formula": "La2MnNbN5", "space_group": "Cmc2_1", "property": "magnetic ground state among collinear orders", "method": {"name": "r²SCAN", "program": "dft", "known_error": "On metals of V to Ni other than oxides and halides in our tests, it told rightly whether a magnet has a net moment or is an antiferromagnet in 82 of 96, made strong magnets' net moments 14% too large on average, and gave moments to 13 of 22 that have no magnetic order. Its competing phases and elements may have used any of our builds. Put on one zero, their energies agreed within 0.13 meV per atom in nine of ten, but about one magnetic run in fifty ended in another state."}, "notes": ["The moments are spins alone, and a site's is that within a sphere whose radius is about 0.4 of its atom's shortest bond.", "A label such as N1 counts that element's sites, in the structure's order.", "Plain r²SCAN's moments in the antiferromagnetic metals that we tested were about right where the measured ones are large, but 1 to 2 μB too high where those are about 2 μB or less. Plain r²SCAN also gives moments, small or large, to many metals that have no magnetic order."], "caution": "Some of these results are doubtful; see the notes after them.", "values": {"magnetic_order": "antiferromagnetic", "kind_of_order_is_decided_in_this_method": false, "net_moment_μB_per_formula_unit": 0.0, "site_moments_μB": {"Mn": [2.03, -2.03], "Nb": [0.03, -0.03], "N1": [0.06, -0.06]}, "list_of_orders": [{"order": "parallel spins", "energy_meV_per_magnetic_atom": 0}, {"order": "the ground state's order (spins opposed in none of the Mn–Mn pairs at 3.36 Å, all at 5.41 Å and none at 7.31 Å)", "energy_meV_per_magnetic_atom": 0.3}, {"order": "spins opposed in none of the Mn–Mn pairs at 3.36 Å, half at 5.41 Å and none at 7.31 Å", "energy_meV_per_magnetic_atom": 1.0}, {"order": "spins opposed in none of the Mn–Mn pairs at 3.36 Å, none at 5.41 Å and all at 7.31 Å", "energy_meV_per_magnetic_atom": 4.1}, {"order": "spins opposed in all of the Mn–Mn pairs at 3.36 Å, all at 5.41 Å and half at 7.31 Å", "energy_meV_per_magnetic_atom": 100}]}, "structure": {"cell": {"a": 3.355, "b": 14.225, "c": 10.406}, "sites": [["La", "4a", 0, 0.1161, 0], ["La", "4a", 0, 0.1315, 0.3674], ["Mn", "4a", 0, 0.4483, 0.2496], ["Nb", "4a", 0, 0.2069, 0.6626], ["N", "4a", 0, 0.0375, 0.6809], ["N", "4a", 0, 0.2969, 0.0355], ["N", "4a", 0, 0.3239, 0.3037], ["N", "4a", 0, 0.3379, 0.6823], ["N", "4a", 0, 0.4983, 0.903]], "relaxed_in": "r²SCAN", "starting_structure": "a calculated one from the Alexandria database"}, "ground_state": {"method": "r²SCAN", "program": "dft", "energy_above_hull_meV_per_atom": 70}, "notes_on_the_results": {"notes": ["By their coarse meshes of k-points, the list's energies can be several meV off.", "The magnetic order is undecided, since the lowest states are too close to rank with confidence. One of them has a net moment of 2.6 μB per formula unit, and the values are for another. Spins are parallel out to 3.36 Å, and opposed in all of the Mn–Mn pairs at 5.41 Å and in all at 6.36 Å. The spins form alternating (001) layers, 5.2 Å apart.", "This is the lowest state found from 17 collinear starts. The list's distances and energies, per Mn, are from rougher runs with fewer k-points, on the structure relaxed from parallel spins. With the full k-points, and relaxed only where that promised a gain, this state lies 0.6 meV per Mn below parallel spins. Relaxing this order promised next to no gain, so its structure is the one to which the parallel start relaxed. The list leaves out further states, from +4.4 up.", "The ground state's bands, in r²SCAN, touch or overlap only slightly, and that functional can close a real gap."]}}